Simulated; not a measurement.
{"formula": "CeN", "space_group": "Fm-3m", "property": "relaxed structure and ground state", "method": {"name": "optB88-vdW", "program": "VASP 6.6.1", "in_general": "The crystal is relaxed with density functional theory in VASP, a plane-wave PAW code, using optB88-vdW, a nonlocal van der Waals functional, with spin. DFT starts from a learned potential's guess (PET-MAD or PET-OMat) where that lies near the starting structure, and from the starting structure too where the guess goes far. A few collinear magnetic orders are tried wherever a moment survives, and the relaxation keeps the starting symmetry unless such an order lowers it. All this is at 0 K, for perfectly ordered crystals, without zero-point energy, spin–orbit coupling or a Hubbard U. VASP gives the energies, forces and stresses, and our own optimiser moves the atoms and the cell, with the stress corrected for the finite cutoff.", "caveats": ["A partly filled f shell can have several states, which VASP didn't search, so this one may not be the lowest. We haven't tested this functional against measurements on such crystals."]}, "notes": ["Ce's 4f electrons are in the valence. Functionals often place such levels poorly, and we haven't tested optB88-vdW on them.", "A partly filled f shell can have several states, which VASP didn't search, so this one may not be the lowest. We haven't tested this functional against measurements on such crystals."], "structure": {"cell": {"a": 5.063}, "sites": [["Ce", "4a", 0, 0, 0], ["N", "4b", 0.5, 0.5, 0.5]], "relaxed_in": "optB88-vdW", "starting_structure": "a measured one from the Crystallography Open Database", "before_relaxation": {"space_group": "Fm-3m", "cell": {"a": 5.011}, "sites": [["Ce", "4a", 0, 0, 0], ["N", "4b", 0.5, 0.5, 0.5]]}}, "values": {"volume_Å3_per_atom": 16.23, "density_g_per_cm3": 7.89, "formation_energy_eV_per_atom": -1.672, "band_gap_eV": 0.0, "magnetic_order": "ferromagnetic", "net_spin_moment_μB_per_formula_unit": 0.44, "largest_atomic_spin_moment_μB": 0.37}, "measured": ["Measured at an unlisted temperature: a = 5.011 Å (Wyckoff, Crystal Structures, volume 1, 1963; COD 9008612). The relaxed volume is 3.1% larger."], "notes_on_the_results": {"notes": ["Relaxed CeN: space group Fm-3m, 2 atoms in the primitive cell, 16.23 Å³ per atom, 7.89 g/cm³", "Neighbours: Ce has 6 N at 2.53 Å and 12 Ce at 3.58 Å [CeN₆ octahedron]. N has 6 Ce at 2.53 Å.", "Formation energy: −1.672 eV per atom, from fcc Ce (space group Fm-3m) and N₂ molecules.", "Magnetism: ferromagnetic, with a net moment of 0.44 μB per formula unit (μ₀M = 0.158 T). The pairs that N bridges at over 140° are Ce–N–Ce at 5.06 Å (180°). The moments within atomic spheres, whose radii are about 0.4 of each atom's shortest bond and so grow with it, are Ce 0.37, N −0.03 μB. DFT often gives a metal weak moments that the real one lacks, so these may not be real.", "This is the lowest state found from 12 collinear starts. On the structure relaxed from parallel spins, rougher runs with fewer k-points give the states these energies in meV per Ce, by the share of Ce–Ce pairs that are opposed: parallel, 0; no moments, +6.1; half at 3.58 Å and all at 5.06 Å (0.2 μB on Ce), +6.2. With each relaxed and with the full k-points, the best other state lies 5.1 meV per Ce higher.", "Band gap (optB88-vdW): none, so it is a metal. The density of states at the Fermi level, averaged over about 0.1 eV, is 1.25 per eV per atom. Its spin polarisation is 34%, in favour of the majority spin."]}, "run_times": {"this_calculation": ["VASP, optB88-vdW single point, 21 runs (light settings): from 13 s (2 atoms, 11×11×11 k-mesh) to 2.0 min (4 atoms, 256 k-points, spin-polarised) on 16 vCPUs, summing to 13 min.", "The learned potential PET-OMat, finite-difference Hessian to precondition DFT's relaxation, 3 runs (2 atoms): 7 to 8 s each on 4 vCPUs (Intel Xeon), summing to 23 s.", "VASP, optB88-vdW relaxation, 3 runs (2 atoms, 3 steps): from 56 s (15×15×15 k-mesh) to 87 s (15×15×15 k-mesh, spin-polarised) on 16 vCPUs (AMD EPYC), summing to 3.4 min.", "VASP, optB88-vdW single point with band energies (2 atoms, 15×15×15 k-mesh, bands at 132 k-points, spin-polarised): 48 s on 16 vCPUs (AMD EPYC).", "Together these used 4.6 vCPU-hours."]}}